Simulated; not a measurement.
{"title": "On amorphous GaF₃, one Ga atom takes 2 C₂H₅ in exchange for the surface's halide", "sort": "ligand exchange", "process": "A model of a step in thermal atomic layer etching. Materials and reagents are varied systematically, so this pair needn't be a known or workable etch.", "surface": "amorphous GaF₃. The reacting atom is one of the top Ga atoms, chosen for its low coordination. It starts with 5 F as neighbours, of which 1 F is terminal.", "notation": "Each energy is that of its equation's right side less the left, so it's negative where energy is released. What isn't in square brackets is a gas.", "series": [{"series": "On fluorides and fluorinated surfaces, a metal atom takes 2 C₂H₅ in exchange for the surface's halide", "what_changes": "the surface", "here": "amorphous GaF₃"}, {"series": "On surfaces of GaF₃, a metal atom takes 2 C₂H₅ in exchange for the surface's halide", "what_changes": "the face or the site", "here": "amorphous GaF₃"}, {"series": "On amorphous GaF₃, one Ga atom takes 2 of an anionic ligand in exchange for the surface's halide", "what_changes": "the ligand", "here": "C₂H₅"}, {"series": "On amorphous GaF₃, one Ga atom takes one C₂H₅ after another", "what_changes": "their number", "here": 2}], "method": {"slab": "The slab is the lowest of 16 melts that were quenched within about 25 ps by the learned potential PET-MAD with D3(BJ). Both its sides were relaxed in r²SCAN+rVV10 before its lowest atoms were held. For this record DFT relaxed all but the 37 held atoms of the slab's 96 (Ga₂₄F₇₂), in a periodic cell of 11.80 by 11.80 Å at 90° (1.39 nm²) that is 30 Å high.", "dft": "Plane-wave PAW DFT in our DFT code, with a cutoff of 570 eV (around which the plane waves fade out), the Γ point alone, Gaussian smearing of 0.02 eV and a dipole correction. Each gas is one molecule in a box, at the same cutoff. Structures were converged on r²SCAN+rVV10's own forces, to 0.03 eV/Å unless a doubt says otherwise, by our optimiser, in which a learned potential only chooses the next point. Each energy is then a single point with a search for lower electronic states, magnetic ones included. The values in HSE06-D3(BJ), rev-vdW-DF2, RPBE and ωB97M-V are such single points on r²SCAN+rVV10's structures, and not those methods' own minima or saddles. RPBE has no dispersion term, so can put a state that dispersion binds, as it does a large adsorbed molecule, far too high.", "search": "Each changed surface was searched with the potential PET-MAD-S 1.6, learned from r²SCAN without spin, with D3(BJ) added, in 144 to 672 relaxations from random starts, short hot dynamics, ligands placed anew and hops of anions. Only forms in which every ligand is whole and bonded to the reacting atom, and no other metal atom has moved by over 1.6 Å, were counted. Those counts include a deeper search, from new starts and with more moves of anions, for the surface with 2 C₂H₅ on its Ga atom and 2 F fewer and the surface without its Ga atom and 3 F. The vacancy was also searched without the limit on moves. Molecules' shapes and spins were searched with the learned potential OrbMol-v2. DFT relaxed the lowest one or few of each, and its own lowest is given. A lower form may exist."}, "known_errors": ["This sort missed our check against the temperatures at which chlorosilanes and TiCl₄ begin to etch fluoride powders, which tests only an order. Over 17 cases, the energy of an atom's whole removal from one flat face in r²SCAN+rVV10 put 28 of 38 like pairs (74%) in the measured order, where the mark was 75% and chance gives 50%. Those cases rest on seven slabs, and no other ligand or sort of surface was tested.", "A search with twice the effort and another seed led DFT to a form of one of the changed surfaces over 0.1 eV lower in 11 of 46 repeated cases (by up to 1.33 eV). Those repeats were made without any deeper search. On halides, slabs with 1.5 to 2.1 times the atoms changed 12 cases' energies by 0.076 eV on average (2.1% of their mean size), and by at most 0.22. VASP, on the same structures and where it found the same total moments, changed 26 cases' energies by 0.035 eV on average (1.3% of their mean size), and by at most 0.18. A finer k-mesh changed 24 cases' energies by 0.007 eV on average (0.2% of their mean size), and by at most 0.08.", "With two or more ligands on the atom, one search alone can miss a far lower form. ", "Molecules and crystals passed our check of the changes between like cases, against measured or tabulated enthalpies, which include the vibrations that these energies lack. r²SCAN+rVV10's mean errors, with their shares of the enthalpies' mean size, were 0.17 eV (5%) for 19 sublimations of halides, 0.10 eV (9%) for 13 gaseous dimers and adducts, 0.31 eV (33%) for 9 gas reactions that each exchange two to four F for Cl (half of it from InF₃ alone) and 0.33 eV (35%) for 4 reactions that form gaseous acetylacetonates. In the first two groups its values mostly lie above the enthalpies. On r²SCAN+rVV10's structures the four shares were 4, 8, 50 and 52% in HSE06-D3(BJ); 11, 10, 39 and 46% in rev-vdW-DF2; 43, 42, 41 and 53% in RPBE; 4, 5, 35 and 24% in ωB97M-V.", "Energies are electronic ones, extrapolated to no smearing, with no zero-point, thermal or entropy terms and no spin–orbit coupling. They hold for this slab and coverage, and the slab's size wasn't varied for this case.", "These are differences between minima. No barrier was calculated, nor any decomposition of the ligands, and each gas is the one written molecule, though some would condense or form larger ones."], "doubts": ["An amorphous surface has many unlike sites, and this is one site of one small model."], "values": [{"quantity": "energy to take up the last ligand from its acid", "definition": "[the surface with 1 C₂H₅ on its Ga atom and 1 F fewer] + C₂H₆ → [the surface with 2 C₂H₅ on its Ga atom and 2 F fewer] + HF", "eV": {"r²SCAN+rVV10": 1.88, "HSE06-D3(BJ)": 1.8, "rev-vdW-DF2": 1.66, "RPBE": 1.84, "ωB97M-V": 1.79}, "agreement": "The 4 methods with dispersion agree on the sign, and span 0.22 eV, or 12% of r²SCAN+rVV10's value. RPBE, without dispersion, has the same sign as r²SCAN+rVV10."}, {"quantity": "energy for the atom to leave with its ligands", "definition": "[the surface with 2 C₂H₅ on its Ga atom and 2 F fewer] → [the surface without its Ga atom and 3 F] + GaF(C₂H₅)₂", "eV": {"r²SCAN+rVV10": 2.6, "HSE06-D3(BJ)": 2.3, "rev-vdW-DF2": 2.19, "RPBE": 1.15, "ωB97M-V": 2.54}, "agreement": "The 4 methods with dispersion agree on the sign, and span 0.41 eV, or 16% of r²SCAN+rVV10's value. RPBE, without dispersion, has the same sign as r²SCAN+rVV10."}, {"quantity": "energy for the atom to leave as its plain halide", "definition": "[the starting surface] → [the surface without its Ga atom and 3 F] + GaF₃", "eV": {"r²SCAN+rVV10": 3.1, "HSE06-D3(BJ)": 2.78, "rev-vdW-DF2": 2.46, "RPBE": 1.69, "ωB97M-V": 2.98}, "agreement": "The 4 methods with dispersion agree on the sign, and span 0.64 eV, or 21% of r²SCAN+rVV10's value. RPBE, without dispersion, has the same sign as r²SCAN+rVV10."}, {"quantity": "energy of the whole removal from this site", "definition": "[the starting surface] + 2 C₂H₆ → [the surface without its Ga atom and 3 F] + GaF(C₂H₅)₂ + 2 HF", "eV": {"r²SCAN+rVV10": 4.86, "HSE06-D3(BJ)": 4.33, "rev-vdW-DF2": 4.04, "RPBE": 3.38, "ωB97M-V": 4.61}, "agreement": "The 4 methods with dispersion agree on the sign, and span 0.82 eV, or 17% of r²SCAN+rVV10's value. RPBE, without dispersion, has the same sign as r²SCAN+rVV10."}, {"quantity": "energy of the vacancy's healing", "definition": "[the surface without its Ga atom and 3 F] → [the surface without its Ga atom and 3 F, with its other metal atoms free to change sites]", "eV": {"HSE06-D3(BJ)": 0.04, "rev-vdW-DF2": -0.03, "RPBE": 0.35}}, {"quantity": "dimerisation energy of the product", "definition": "2 GaF(C₂H₅)₂ → (GaF(C₂H₅)₂)₂", "eV": {"r²SCAN+rVV10": -1.83, "HSE06-D3(BJ)": -1.63, "rev-vdW-DF2": -1.52, "RPBE": -0.96, "ωB97M-V": -1.75}, "agreement": "The 4 methods with dispersion agree on the sign, and span 0.31 eV, or 17% of r²SCAN+rVV10's value. RPBE, without dispersion, has the same sign as r²SCAN+rVV10."}, {"quantity": "energy to take up the last ligand from another reagent", "definition": "[the surface with 1 C₂H₅ on its Ga atom and 1 F fewer] + Zn(C₂H₅)₂ → [the surface with 2 C₂H₅ on its Ga atom and 2 F fewer] + ZnF(C₂H₅)", "eV": {"r²SCAN+rVV10": 0.56, "HSE06-D3(BJ)": 0.59, "rev-vdW-DF2": 0.4, "RPBE": 0.56, "ωB97M-V": 0.53}, "agreement": "The 4 methods with dispersion agree on the sign, and span 0.19 eV, or 34% of r²SCAN+rVV10's value. RPBE, without dispersion, has the same sign as r²SCAN+rVV10."}, {"quantity": "energy of the whole removal from this site by that reagent", "definition": "[the starting surface] + 2 Zn(C₂H₅)₂ → [the surface without its Ga atom and 3 F] + GaF(C₂H₅)₂ + 2 ZnF(C₂H₅)", "eV": {"r²SCAN+rVV10": 2.22, "HSE06-D3(BJ)": 1.9, "rev-vdW-DF2": 1.5, "RPBE": 0.82, "ωB97M-V": 2.09}, "agreement": "The 4 methods with dispersion agree on the sign, and span 0.72 eV, or 32% of r²SCAN+rVV10's value. RPBE, without dispersion, has the same sign as r²SCAN+rVV10."}], "notes": ["In the search for the surface with 2 C₂H₅ on its Ga atom and 2 F fewer, DFT met a form 0.35 eV lower in which a ligand was no longer bonded to the reacting atom. That form was passed over, so the state may be metastable.", "With 2 C₂H₅, the Ga atom has moved 3.4 Å from its site, and is already partly removed.", "The energies of leaving and removal are to the vacancy at the atom's own site. Adding the energy of healing gives them once its neighbours have moved."], "states": {"about": "All of these are r²SCAN+rVV10's, unless a key names another method. An atom's number is its place in the cell, and a bonded neighbour is any atom within about 1.3 times the sum of the covalent radii. A slab's gap and edges are those of the whole thin slab at its k-points, surface states and underside included, so they aren't the material's own. Where a molecule has no bound empty level, its LUMO is a state of its box. The dipole is the whole cell's, and is positive where its positive end is on top. Numbers differ from state to state. Positions are those of the reacting atom, its ligands and their bonded neighbours, or of the atoms around a vacancy, with the vacuum along +z.", "each": [{"state": "the starting surface", "formula": "Ga₂₄F₇₂", "bonded_neighbours_Å": {"Ga78": "F61 1.71, F7 1.83, F3 1.85, F26 1.97, F21 2.09"}, "bonds_that_tie_it_to_the_surface_Å": {"Ga78": [1.83, 1.85, 1.97, 2.09]}, "bader_charges_e": {"Ga78": 2.18}, "gap_eV": {"r²SCAN+rVV10": 4.3, "HSE06-D3(BJ)": 5.83}, "band_edges_from_the_vacuum_eV": {"r²SCAN+rVV10": {"highest_filled": -9.67, "lowest_empty": -5.37}, "HSE06-D3(BJ)": {"highest_filled": -10.86, "lowest_empty": -5.03}}, "dipole_e_Å": -0.21, "positions_Å": "F3 10.85 13.20 14.42; F7 8.50 12.63 12.60; F21 9.53 10.95 14.22; F26 8.63 14.87 13.99; F61 8.07 12.76 15.72; Ga78 9.02 12.97 14.32"}, {"state": "the surface with 1 C₂H₅ on its Ga atom and 1 F fewer", "formula": "Ga₂₄C₂H₅F₇₁", "other_starts_relaxed_by_dft_lie_higher_by_eV": [0.0, 0.02, 0.05], "bonded_neighbours_Å": {"Ga77": "F7 1.86, F3 1.88, F26 2.01, F21 2.35, C96 1.93"}, "bonds_that_tie_it_to_the_surface_Å": {"Ga77": [1.86, 1.88, 2.01, 2.35]}, "ligands'_bonds_to_metal_atoms_Å": ["C₂H₅: C96–Ga77 1.93"], "rise_from_its_starting_place_Å": 0.12, "bader_charges_e": {"Ga77": 1.78, "C96": -0.33, "sum over the ligands": -0.19}, "gap_eV": {"r²SCAN+rVV10": 3.77, "HSE06-D3(BJ)": 4.74}, "dipole_e_Å": 0.36}, {"state": "the surface with 2 C₂H₅ on its Ga atom and 2 F fewer", "formula": "Ga₂₄C₄H₁₀F₇₀", "other_starts_relaxed_by_dft_lie_higher_by_eV": [0.01, 0.04, 0.49, 0.49], "bonded_neighbours_Å": {"Ga76": "C102 1.94, C95 1.94, F38 1.99, F26 2.03"}, "bonds_that_tie_it_to_the_surface_Å": {"Ga76": [1.99, 2.03]}, "ligands'_bonds_to_metal_atoms_Å": ["C₂H₅: C95–Ga76 1.94", "C₂H₅: C102–Ga76 1.94"], "rise_from_its_starting_place_Å": 1.4, "bader_charges_e": {"Ga76": 1.49, "C95": -0.36, "C102": -0.36, "sum over the ligands": -0.62}, "gap_eV": {"r²SCAN+rVV10": 2.16, "HSE06-D3(BJ)": 3.09}, "band_edges_from_the_vacuum_eV": {"r²SCAN+rVV10": {"highest_filled": -6.67, "lowest_empty": -4.51}, "HSE06-D3(BJ)": {"highest_filled": -7.23, "lowest_empty": -4.14}}, "dipole_e_Å": 0.46, "positions_Å": "F26 8.19 15.43 14.31; F38 10.09 17.54 14.53; Ga76 9.50 16.06 15.72; C95 8.38 17.05 16.97; C96 7.91 18.41 16.44; H97 7.53 16.40 17.20; H98 8.94 17.17 17.90; H99 7.34 18.31 15.51; H100 8.74 19.08 16.24; H101 7.26 18.90 17.16; C102 10.84 14.67 15.48; C103 12.03 14.76 16.43; H104 11.16 14.77 14.44; H105 10.32 13.71 15.57; H106 11.72 14.73 17.47; H107 12.60 15.68 16.26; H108 12.72 13.93 16.27"}, {"state": "C₂H₆", "formula": "C₂H₆", "bonded_neighbours_Å": {"H1": "C2 1.09"}, "bader_charges_e": {"H1": -0.02, "C2": 0.06}}, {"state": "HF", "formula": "HF", "bonded_neighbours_Å": {"H1": "F2 0.92"}, "bader_charges_e": {"H1": 0.72, "F2": -0.72}}, {"state": "the surface without its Ga atom and 3 F", "formula": "Ga₂₃F₆₉", "other_starts_relaxed_by_dft_lie_higher_by_eV": [0.23, 0.3, 0.41, 0.44], "bonded_neighbours_Å": {"F7": "Ga89 1.86, Ga78 1.90", "Ga89": "F20 1.72, F7 1.86, F27 1.88, F69 1.89, F19 1.99", "F20": "Ga89 1.72", "Ga85": "F19 1.84, F14 1.89, F2 1.89, F27 1.91, F42 1.91, F36 1.92", "F58": "Ga88 1.86, Ga91 2.01", "Ga88": "F58 1.86, F56 1.89, F51 1.90, F52 1.90, F45 1.91, F43 1.96", "Ga92": "F10 1.86, F34 1.87, F14 1.88, F21 1.88, F68 1.89, F35 1.91", "Ga91": "F3 1.72, F35 1.82, F56 1.90, F9 1.92, F58 2.01"}, "gap_eV": {"r²SCAN+rVV10": 4.92, "HSE06-D3(BJ)": 6.46}, "dipole_e_Å": 0.08, "positions_Å": "F7 -3.28 12.75 12.70; F20 -2.81 10.22 14.37; F58 -3.28 16.38 13.69; Ga85 0.28 12.53 12.82; Ga88 -4.76 16.15 12.58; Ga89 -2.33 11.18 13.03; Ga91 -2.24 17.69 12.59; Ga92 -0.26 15.35 10.89"}, {"state": "GaF(C₂H₅)₂", "formula": "GaC₄H₁₀F", "bonded_neighbours_Å": {"Ga1": "F2 1.77, C10 1.95, C3 1.95"}, "bader_charges_e": {"Ga1": 1.46, "F2": -0.76, "C3": -0.36, "C10": -0.36}, "homo_lumo_gap_eV": {"r²SCAN+rVV10": 5.2, "HSE06-D3(BJ)": 5.95}, "positions_Å": "Ga1 8.04 7.94 8.65; F2 8.19 6.19 8.41; C3 8.11 8.40 10.55; C4 7.95 9.88 10.89; H5 7.34 7.79 11.04; H6 9.06 8.00 10.92; H7 6.99 10.27 10.55; H8 8.73 10.49 10.43; H9 8.01 10.05 11.97; C10 7.85 8.87 6.95; C11 7.80 10.40 7.02; H12 6.94 8.47 6.49; H13 8.67 8.53 6.32; H14 8.71 10.81 7.46; H15 6.96 10.75 7.63; H16 7.68 10.84 6.03"}, {"state": "GaF₃", "formula": "GaF₃", "bonded_neighbours_Å": {"Ga1": "F4 1.72, F2 1.72, F3 1.72"}, "bader_charges_e": {"Ga1": 2.07, "F4": -0.69}}, {"state": "the surface without its Ga atom and 3 F, with its other metal atoms free to change sites", "formula": "Ga₂₃F₆₉", "other_starts_relaxed_by_dft_lie_higher_by_eV": [0.0, 0.36, 0.37, 0.51], "bonded_neighbours_Å": {"F3": "Ga85 1.89, Ga89 1.92", "F7": "Ga89 1.87, Ga78 1.89", "Ga89": "F20 1.72, F7 1.87, F36 1.90, F3 1.92, F69 1.92", "F20": "Ga89 1.72", "F58": "Ga88 1.88, Ga91 1.97", "Ga88": "F58 1.88, F51 1.88, F56 1.90, F45 1.91, F52 1.92, F43 1.93", "Ga79": "F36 1.85, F32 1.90, F48 1.90, F33 1.91, F19 1.94, F27 2.00", "Ga92": "F34 1.86, F10 1.87, F21 1.87, F14 1.88, F68 1.88, F35 1.92"}, "gap_eV": {"r²SCAN+rVV10": 4.79, "HSE06-D3(BJ)": 6.33}, "dipole_e_Å": 0.28}, {"state": "(GaF(C₂H₅)₂)₂", "formula": "Ga₂C₈H₂₀F₂", "bonded_neighbours_Å": {"Ga1": "C10 1.95, C3 1.95, F18 1.96, F2 1.96", "Ga17": "C26 1.95, C19 1.95, F2 1.96, F18 1.96"}, "bader_charges_e": {"Ga1": 1.52, "Ga17": 1.51, "F18": -0.78, "C26": -0.35}}, {"state": "Zn(C₂H₅)₂", "formula": "ZnC₄H₁₀", "bonded_neighbours_Å": {"Zn1": "C2 1.93, C9 1.93"}, "bader_charges_e": {"Zn1": 0.78, "C9": -0.31}}, {"state": "ZnF(C₂H₅)", "formula": "ZnC₂H₅F", "bonded_neighbours_Å": {"Zn1": "F2 1.74, C3 1.90"}, "bader_charges_e": {"Zn1": 0.99, "F2": -0.72, "C3": -0.27}}]}, "run_times": ["r²SCAN+rVV10 relaxation in our DFT code, with the learned potential PET-MAD choosing the steps, 21 runs (92 to 108 atoms): 38 to 455 s each on 16 vCPUs (AMD EPYC, Intel Xeon).", "r²SCAN+rVV10 single point in our DFT code, with a search for lower electronic states, 21 runs (92 to 108 atoms): 47 to 169 s each on 16 vCPUs (AMD EPYC, AMD EPYC 9755, Intel Xeon).", "search for low forms with the learned potential PET-MAD and D3(BJ), 8 runs (92 to 108 atoms): 1,043 to 5,409 s each on 16 vCPUs (AMD EPYC, Intel Xeon).", "rev-vdW-DF2 single point in our DFT code, with a search for lower electronic states, 5 runs (92 to 108 atoms): 33 to 107 s each on 16 vCPUs (AMD EPYC, AMD EPYC 9755, Intel Xeon).", "RPBE single point in our DFT code, with a search for lower electronic states, 5 runs (92 to 108 atoms): 38 to 85 s each on 16 vCPUs (AMD EPYC, AMD EPYC 9755, Intel Xeon).", "HSE06-D3(BJ) single point in our DFT code, with a search for lower electronic states, 4 runs (92 to 108 atoms): 14 to 22 s each on one H100.", "ωB97M-V single point in our DFT code, with a search for lower electronic states, 4 runs (92 to 108 atoms): 26 to 39 s each on one H100.", "HSE06-D3(BJ) single point in our DFT code, with a search for lower electronic states (102 atoms): 307 s on 16 vCPUs (Intel Xeon).", "ωB97M-V single point in our DFT code, with a search for lower electronic states (102 atoms): 1,177 s on 16 vCPUs (Intel Xeon).", "search for a molecule's low forms with the learned potential OrbMol-v2, 7 runs (2 to 31 atoms): 11 to 186 s each on 8 vCPUs (AMD EPYC, Intel Xeon).", "r²SCAN+rVV10 relaxation of a molecule in our DFT code, with the learned potential OrbMol-v2 choosing the steps, 7 runs (2 to 32 atoms): 12 to 72 s each on 16 vCPUs (AMD EPYC).", "r²SCAN+rVV10 single point of a molecule in our DFT code, with a search for lower electronic states, 6 runs (2 to 16 atoms): 29 to 119 s each on 8 vCPUs (AMD EPYC, Intel Xeon).", "rev-vdW-DF2 single point of a molecule in our DFT code, with a search for lower electronic states, 6 runs (2 to 16 atoms): 18 to 37 s each on 8 vCPUs (AMD EPYC).", "RPBE single point of a molecule in our DFT code, with a search for lower electronic states, 6 runs (2 to 16 atoms): 9 to 20 s each on 8 vCPUs (AMD EPYC).", "HSE06-D3(BJ) single point of a molecule in our DFT code, with a search for lower electronic states, 3 runs (2 to 8 atoms): 19 to 24 s each on 8 vCPUs (AMD EPYC).", "ωB97M-V single point of a molecule in our DFT code, with a search for lower electronic states, 3 runs (2 to 8 atoms): 61 to 66 s each on 8 vCPUs (AMD EPYC).", "HSE06-D3(BJ) single point of a molecule in our DFT code, with a search for lower electronic states, 2 runs (16 to 32 atoms): 91 to 106 s each on 16 vCPUs (AMD EPYC, Intel Xeon).", "ωB97M-V single point of a molecule in our DFT code, with a search for lower electronic states, 2 runs (16 to 32 atoms): 146 to 331 s each on 16 vCPUs (Intel Xeon, Intel Xeon 6975P-C).", "r²SCAN+rVV10 single point of a molecule in our DFT code, with a search for lower electronic states (32 atoms): 146 s on 16 vCPUs (Intel Xeon).", "rev-vdW-DF2 single point of a molecule in our DFT code, with a search for lower electronic states (32 atoms): 36 s on 16 vCPUs (AMD EPYC).", "RPBE single point of a molecule in our DFT code, with a search for lower electronic states (32 atoms): 68 s on 16 vCPUs (Intel Xeon).", "HSE06-D3(BJ) single point of a molecule in our DFT code, with a search for lower electronic states, 2 runs (9 to 15 atoms): 10 to 13 s each on one H200.", "ωB97M-V single point of a molecule in our DFT code, with a search for lower electronic states, 2 runs (9 to 15 atoms): 15 to 20 s each on one H200."]}